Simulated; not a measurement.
{"formula": "TiAl", "space_group": "P4/mmm", "property": "shifts of the vibrations at Γ with pressure", "method": {"name": "harmonic modes at Γ, from force constants by displacements in r²SCAN, in cells with 2% less and more volume, with the shape and atoms relaxed, in the same magnetic order", "program": "The DFT code, with our own scripts for the modes and their slopes", "known_error": "In our only test on a metal, Sb, the slope was nearly twice the measured one, while in 14 insulators without moments, half of 62 measured slopes, all under 10 cm⁻¹ per GPa, were met within 0.4."}, "notes": ["A Grüneisen parameter is −d ln ν/d ln V, and a slope is that times the frequency over the bulk modulus, both at zero pressure and 0 K.", "In our tests, two codes' Grüneisen parameters differed by up to 0.15 for lines above 170 cm⁻¹, and mostly by up to 0.4 for those from 90 to 150, and none under 90 was compared.", "The k-points can move a metal's low modes far: in our tests a denser mesh raised one by half in one metal, and made a large imaginary one real in another."], "caution": "Some of these results are doubtful; see the notes after them.", "structure": {"cell": {"a": 2.81, "c": 4.075}, "sites": [["Ti", "1a", 0, 0, 0], ["Al", "1d", 0.5, 0.5, 0.5]], "relaxed_in": "r²SCAN", "starting_structure": "a calculated one from the Materials Project"}, "values": {"highest_mode_slope_cm-1_per_GPa": 4.9, "highest_mode_gruneisen_parameter": 1.78, "least_gruneisen_parameter_of_modes_from_50_cm-1": 1.56, "modes": [{"frequency_cm-1": 275, "symmetry": "Eu", "allowed_in": "infrared", "gruneisen_parameter": 1.56, "slope_cm-1_per_GPa": 3.8, "kinetic_energy_and_motion": "Al 64%, Ti 36%"}, {"frequency_cm-1": 311, "symmetry": "A2u", "allowed_in": "infrared", "gruneisen_parameter": 1.78, "slope_cm-1_per_GPa": 4.9, "kinetic_energy_and_motion": "Al 64%, Ti 36%"}], "bulk_modulus_GPa": 113, "percent_change_of_axes_for_1_percent_of_volume": {"a": 0.31, "c": 0.38}}, "measured": ["Measured on TiAl (γ, P4/mmm): bulk modulus 110 GPa (298 K).", "Measured on TiAl (γ, P4/mmm): bulk modulus 111 GPa."], "ground_state": {"method": "r²SCAN", "program": "dft", "energy_above_hull_meV_per_atom": 0, "magnetic_order": "antiferromagnetic", "kind_of_order_is_decided_in_this_method": false}, "notes_on_the_results": {"notes": ["If it's really a metal, free electrons largely hide the infrared lines.", "A separate calculation of its harmonic spectrum, by frozen waves, found no imaginary mode at its own wavevectors.", "The remaining notes are on the crystal's structure and ground state.", "The magnetic order is undecided, since the lowest states are too close to rank with confidence. Only some starts reach its moments, and DFT often gives such a metal moments that the real one lacks, so this one's may not be real."]}, "run_times": {"this_property": ["r²SCAN relaxation in a fixed cell, 6 runs (4 atoms, 3,200 k-points, spin-polarised, 1 step): 6 to 23 s each on 16 vCPUs, summing to 72 s.", "r²SCAN finite-difference Γ-point phonons with their ground state, 3 runs (4 atoms, 3,200 k-points, spin-polarised): 65 s to 1.9 min each on 16 vCPUs (AMD EPYC), summing to 4.4 min.", "Together these used 90 vCPU-minutes."]}}